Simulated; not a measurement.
{"material": "amorphous Sn₁₅Te₈₅", "nominal_atomic_percent": {"Sn": 15.0, "Te": 85.0}, "how_its_cells_were_made": "A learned potential (a NEP) cooled 6 melts of about 100 atoms (starting temperature 1200 K) at 0.7 K/ps, under 0.3 GPa, and another, PET-MAD, annealed them. VASP, in r²SCAN+rVV10 without spin, then relaxed each glass's atoms and volume at 0 K. The melts were cooled under a load, which was chosen to bring six trial glasses near their measured densities. So fast a quench leaves more disorder than a real glass has, and the composition may really crystallise or unmix.", "cell": "Number 6 of 6. One cell's values scatter about the glass's.", "atoms_in_the_cell": {"Sn": 15, "Te": 85}, "structure": {"method": "A learned potential's quench, last relaxed in r²SCAN+rVV10 by our DFT code.", "cubic_cell_side_angstrom": 15.232, "positions_angstrom": {"Sn": [[1.33, 2.24, 10.98], [7.49, 9.87, 14.39], [10.64, 13.3, 5.27], [12.78, 2.73, 6.22], [10.69, 9.32, 0.12], [11.81, 10.18, 9.63], [0.78, 4.53, 6.67], [7.42, 7.19, 2.63], [14.42, 12.23, 6.65], [8.02, 13.76, 14.29], [14.37, 10.0, 13.14], [1.17, 0.03, 4.06], [12.11, 13.48, 0.47], [3.38, 0.82, 14.81], [4.08, 3.98, 7.87]], "Te": [[9.45, 3.02, 12.21], [12.85, 3.37, 9.66], [11.85, 13.11, 7.75], [9.17, 9.09, 7.9], [8.51, 6.13, 15.07], [6.51, 14.52, 1.79], [0.32, 12.73, 9.49], [1.6, 11.38, 13.48], [7.57, 7.01, 8.73], [9.51, 6.0, 5.29], [9.01, 3.84, 3.63], [1.4, 10.13, 9.59], [2.14, 14.81, 12.4], [2.65, 7.18, 8.93], [8.91, 4.68, 7.7], [3.58, 3.64, 12.35], [10.94, 5.41, 1.29], [1.91, 5.9, 13.88], [7.47, 3.33, 14.26], [12.44, 4.87, 12.71], [7.97, 14.16, 5.54], [6.09, 9.71, 1.7], [14.52, 12.86, 3.63], [5.04, 8.91, 9.7], [14.69, 8.73, 3.98], [10.21, 6.24, 11.46], [0.74, 1.2, 1.38], [15.02, 14.08, 14.06], [13.31, 12.14, 11.32], [6.25, 0.73, 13.55], [0.85, 7.78, 0.57], [14.59, 5.02, 3.13], [5.35, 9.3, 6.05], [7.02, 10.87, 10.78], [1.67, 3.73, 2.12], [10.82, 7.79, 2.77], [3.21, 2.36, 4.6], [4.86, 6.5, 1.13], [1.51, 10.82, 3.69], [11.08, 10.84, 3.91], [14.1, 0.73, 9.87], [13.22, 5.56, 6.27], [13.41, 0.95, 13.06], [10.68, 8.93, 12.03], [3.66, 13.32, 0.68], [2.01, 10.6, 6.64], [2.73, 9.74, 0.23], [6.92, 12.32, 3.67], [14.08, 8.27, 9.32], [2.92, 1.36, 8.69], [6.05, 3.38, 3.79], [5.42, 6.61, 5.3], [6.53, 7.44, 13.05], [15.14, 3.12, 13.46], [3.35, 13.36, 3.55], [5.47, 4.53, 10.48], [9.01, 0.52, 2.46], [2.98, 13.27, 6.8], [14.9, 1.06, 7.08], [0.22, 4.68, 9.63], [10.26, 1.02, 9.24], [10.98, 12.08, 13.24], [12.89, 6.56, 14.81], [4.86, 0.43, 5.91], [15.21, 7.48, 11.95], [5.67, 11.74, 13.04], [10.18, 1.68, 6.55], [7.78, 2.52, 10.06], [5.18, 12.13, 8.78], [12.29, 14.79, 3.49], [1.52, 7.36, 6.33], [11.9, 6.2, 8.8], [3.31, 6.78, 3.5], [7.97, 9.79, 5.3], [5.07, 3.67, 1.14], [13.36, 10.48, 0.54], [13.12, 9.6, 6.1], [9.82, 11.86, 1.52], [10.14, 0.52, 15.17], [3.95, 8.03, 12.15], [9.43, 13.72, 11.63], [6.5, 14.52, 8.94], [6.5, 2.55, 6.9], [13.13, 2.62, 3.4], [4.79, 0.59, 10.76]]}}, "density": {"method": "The volume that VASP's r²SCAN+rVV10 gave after the learned potential's quench.", "known_error": "It was about 4% under the measured density in 32 chalcogenide glasses and films.", "g_per_cm3": 5.93}, "thermal_conductivity": {"method": "Calculated by the harmonic theory of Allen and Feldman, in r²SCAN+rVV10 without spin, by our plane-wave PAW DFT code. That relaxed the cell's atoms again at its volume, to 0.003 eV/Å, and found its force constants by perturbation theory, at 300 eV and Γ. They were interpolated to 4×4×4 wavevectors. The long-ranged forces of the Born charges are left out in this cell, where the filled and empty levels at that k-point, which may be a defect's, lie within 0.5 eV, and the levels there are smeared by 0.05 eV. A mode's diffusivity sums its couplings to the others by the heat flux, and we gave that sum's delta function a Gaussian's standard deviation of 0.25 meV, which is four spacings of the lower half of the modes. The modes have Bose–Einstein statistics, and the structure is frozen at every temperature. Anharmonicity, the long free paths of sound waves, any electrons' heat and a film's interfaces are left out.", "known_error": "It usually reads low, and it failed its check on changes. For about 35 chalcogenide glasses and films at room temperature, it gave a median of about 0.75 of the measured value, and 0.6 to 1.15 for eight in ten. Most bulk selenides read about 0.7, as did Ge₂Sb₂Te₅, the best-measured film, while one laboratory's films and two Te-rich glasses mostly read high. It followed the changes among bulk Ge–Ga–Se glasses, but among like tellurides it did worse than assuming none. Other temperatures are unchecked, and many such glasses soften or crystallise below 600 K.", "cautions": ["Some of these results are doubtful; see the notes after them."], "at_300_k_w_per_m_k": 0.154, "along_x_y_and_z_at_300_k_w_per_m_k": [0.153, 0.156, 0.153], "by_temperature_w_per_m_k": {"100 K": 0.146, "150 K": 0.151, "200 K": 0.152, "250 K": 0.153, "300 K": 0.154, "400 K": 0.154, "500 K": 0.155, "600 K": 0.155}, "notes_on_the_results": {"cautions": ["In this cell, some interpolated modes away from Γ are imaginary, and are left out."]}}, "run_times": ["r²SCAN+rVV10 relaxation, perturbation theory and Allen–Feldman sums in our DFT code (100 atoms): 3,451 s on 16 vCPUs (AMD EPYC)."]}